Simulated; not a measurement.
{"formula": "CrN", "space_group": "Fm-3m", "property": "the electronic and static permittivities, Born charges and optical vibrations at Γ", "method": {"name": "a repeat of the dielectric response, starting from the crystal as relaxed in r²SCAN", "program": "VASP 6.6.1", "the_first_calculation_was_run_in": "r²SCAN, with PBEsol+U's ε∞", "as_run": ["The electronic permittivity wasn't repeated. The ions' part of the permittivity wasn't repeated. In r²SCAN the least direct gap is only 0.65 eV, and under 1 eV VASP's response needs more k-points than we give it time for."], "the_first_calculation_in_general": "Perturbation theory gives the electronic permittivity and, except in most magnets, the Born charges. Where it can't take the ground state's functional, another stands in. Harmonic vibrations give the ions' part. Against measurements, r²SCAN's electronic permittivity was typically 5% off (HSE06's 2%), at worst 31% high or 66% low, and the top frequency 3%. Across 120 crystals, r²SCAN's static permittivity was typically 4% off below 20, and 21% above. Our DFT code gives the electrons' response and force constants. A repeat uses VASP. Our own scripts take slopes where runs give only forces or Berry phases, impose symmetry and sum rules, find the modes, and apply Gonze and Lee's formulas."}, "caution": "Some of these results are doubtful; see the notes after them.", "structure": {"cell": {"a": 4.142}, "sites": [["Cr", "4a", 0, 0, 0], ["N", "4b", 0.5, 0.5, 0.5]], "relaxed_in": "r²SCAN", "starting_structure": "a measured one from the Crystallography Open Database"}, "values": {"lowest_optical_vibration_at_Γ_in_cm⁻¹": 386, "highest_vibration_at_Γ_without_the_longitudinal_shift_in_cm⁻¹": 386}, "notes_on_the_results": {"notes": ["The Born charges weren't repeated either, so only the lowest and highest transverse frequencies count as repeated.", "VASP calculated the vibrations at Γ from displacements in r²SCAN, for the crystal as our DFT code relaxed it, in its magnetic order and averaged over that order's domains.", "Optical vibrations at Γ in cm⁻¹: 386 (×3). Its kinetic energy is 79% N and 21% Cr. In a polar crystal these are the transverse frequencies."]}, "run_times": {"this_calculation": ["VASP, r²SCAN forces in one displaced cell for Γ phonons, 6 runs (8 atoms, 540 k-points, spin-polarised): 4.1 to 13 min each on 16 vCPUs, summing to 40 min."]}}